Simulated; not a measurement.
{"formula": "Co2P3O10", "space_group": "P-1", "property": "surface energy and band edges", "of": {"face": "(0 1 -1)", "termination": "O, with Co2O3 at 0.33 Å beneath it as cut"}, "method": {"name": "r²SCAN+U (U = 2.3 eV on Co) on a slab", "program": "dft", "known_error": "Magnets with a gap are untested, and on ten faces of other crystals ionisation energies were on average 0.8 eV too low in r²SCAN and 0.4 eV off in HSE06, and up to 1.7 and 1.1 too low. No slab in those tests had a U."}, "notes": ["The slab was started in the crystal's magnetic order, and no other was tried at the face.", "The moments are sizes, for each element's outermost atoms, however deep those lie. Each is within a sphere whose radius is about 0.4 of its atom's shortest bond, so a change in that bond at the face changes the value by that alone.", "The cut breaks 5.3 Co–O (2.03 to 2.16 Å) bonds per nm², for the two new faces together.", "The slab is bare and stoichiometric. A learned potential (PET-OMat) chose its cut and starting positions, from which r²SCAN+U relaxed it, with its middle held. A reconstruction may have been missed.", "The remaining notes are on the crystal's structure and ground state.", "In our tests on oxides, the gap in r²SCAN with a U missed measured ones by 0.5 eV on average, and was about as often too wide as too narrow.", "r²SCAN+U can choose the wrong magnetic order, or give one to a crystal that really has none."], "caution": "Some of these results are doubtful; see the notes after them.", "values": {"surface_energy_J_per_m2": 0.19, "ionisation_energy_eV": 7.0, "electron_affinity_eV": 6.48, "gap_at_face_eV": 0.51, "tensile_surface_stress_averaged_over_directions_N_per_m": 0.4, "outer_atoms_move_out_from_slab_middle_A": {"O": -0.06}, "moment_within_spheres_of_topmost_atoms_μB": {"Co": 2.71}, "their_moment_within_spheres_in_the_crystal_μB": {"Co": {"least": 2.58, "greatest": 2.92}}}, "structure": {"cell": {"a": 7.734, "b": 7.763, "c": 9.861, "alpha": 88.29, "beta": 116.52, "gamma": 118.84}, "sites": [["Co", "2i", 0.2905, 0.284, 0.494], ["Co", "2i", 0.2945, 0.8152, 0.012], ["P", "2i", 0.1693, 0.5459, 0.2444], ["P", "2i", 0.1846, 0.9308, 0.2569], ["P", "2i", 0.2029, 0.0832, 0.7508], ["O", "2i", 0.0664, 0.1141, 0.8246], ["O", "2i", 0.0734, 0.6386, 0.8225], ["O", "2i", 0.0451, 0.8905, 0.627], ["O", "2i", 0.1621, 0.7286, 0.3086], ["O", "2i", 0.333, 0.5145, 0.3848], ["O", "2i", 0.2377, 0.5996, 0.1214], ["O", "2i", 0.2474, 0.9583, 0.1295], ["O", "2i", 0.3137, 0.2719, 0.7015], ["O", "2i", 0.3401, 0.1004, 0.3977], ["O", "2i", 0.3813, 0.0604, 0.898]], "relaxed_in": "r²SCAN+U (U = 2.3 eV on Co)", "starting_structure": "a calculated one from the Materials Project", "slab": {"atoms": 90, "thickness_A": 17.9, "surface_cell": {"a": 7.73, "b": 9.79, "gamma": 87.6}}}, "ground_state": {"method": "r²SCAN+U", "program": "dft", "energy_above_hull_meV_per_atom": 52, "magnetic_order": "antiferromagnetic", "kind_of_order_is_decided_in_this_method": false}, "notes_on_the_results": {"notes": ["A calculation of the band edges in HSE06 failed.", "In the slab's middle, the orbitals that have a U started from the crystal's own filling. Near its faces they went on from a thinner slab's, which had started from that too. The free atoms were slightly shaken. Some or all of the outer Co ions ended in another filling than the crystal's. The outer ions' other fillings weren't searched, and one may lie lower.", "The remaining notes are on the crystal's structure and ground state.", "The crystal's relaxation moved far from the starting structure.", "Another structure of this formula, one from the Materials Project in space group P2_1/m, lies 26 meV per atom below the crystal."]}, "run_times": {"this_property": ["The learned potential PET-OMat, first guess at the structure, which DFT may not use (30 atoms): 14 s on 4 vCPUs (AMD EPYC).", "The learned potential PET-OMat, screening and relaxations of candidate slabs, 3 runs (at most 96 atoms): from 2.5 min (1 face) to 18 min (14 faces) on 16 vCPUs, summing to 25 min.", "r²SCAN+U relaxation in a fixed cell, 9 runs (spin-polarised): from 2.3 min (30 atoms, 72 k-points, 8 steps) to 6.0 min (90 atoms, 9 k-points, cell with vacuum, 9 steps) on 16 vCPUs (AMD EPYC), summing to 38 min.", "r²SCAN+U single point, 11 runs (spin-polarised): from 36 s (60 atoms, 6 k-points, cell with vacuum) to 6.3 min (30 atoms, 462 k-points) on 16 vCPUs, summing to 21 min.", "r²SCAN+U single point with band energies, 4 runs (spin-polarised): from 21 s (30 atoms, 3×3×3 k-mesh, bands at 1 k-point) to 4.5 min (90 atoms, 12 k-points, bands at 17 k-points, cell with vacuum) on 16 vCPUs (AMD EPYC), summing to 10 min.", "HSE06 single point with band energies (30 atoms, 3×3×3 k-mesh, bands at 3 k-points, spin-polarised): 87 s on 32 vCPUs (AMD EPYC).", "HSE06 single point, with its SCF unconverged, 2 runs (60 atoms, 6 k-points, spin-polarised, cell with vacuum): 13 to 17 min each on 16 vCPUs (AMD EPYC).", "HSE06 single point, unfinished, 2 runs (60 atoms, 6 k-points, spin-polarised, cell with vacuum): 6.3 h each on 16 vCPUs.", "Together these used 234 vCPU-hours.", "These runs were for 3 cuts of its faces together."]}}